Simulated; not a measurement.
{"series": "Al0.83Sc0.17N with 8 X on cation sites, in a cell of 48 formula units, stress-free", "what_changes": "the element X", "about": "These values are gathered from the members' own records, and the series may have further members that aren't given here. A pair of members is compared in the methods that have both. The methods disagree on it if two put it in opposite orders, each by more than any stated margin, and it's otherwise too close to tell if one is within that margin. Signs are counted likewise. A percentage is null where the mean size is within the margin. Agreement between methods doesn't show that they're right.", "quantities": [{"quantity": "the rock salt phase's energy over the wurtzite phase's, in meV per formula unit", "methods_and_checks": ["DFT, from structures that the learned potential PET-MAD proposed. Each semilocal functional has its own relaxations, and any other method is a single point on those of r²SCAN+rVV10. Rock salt's cations are always quasi-random. The nearest checks against measurements follow, for r²SCAN+rVV10. The dopant's share past which rock salt is lower than wurtzite, against where it first appears in films: 33% off on 4 values (mark 25%). This missed our marks. It's 49% against 35 to 40% in AlScN, 37% against 58% in ZnMgO, and 19% against 30% in AlCrN."], "members": [{"member": "Y", "r²SCAN+rVV10": 206.6, "r²SCAN": 249.5, "PBEsol": 126.1, "LDA": 111.6, "HSE06": 214.3}, {"member": "La", "note": "No value, as the rock salt phase distorted past our own limit of 0.40 Å rms."}, {"member": "Lu", "r²SCAN+rVV10": 167.5, "r²SCAN": 214.0, "PBEsol": 91.3, "LDA": 72.7, "HSE06": 184.5}, {"member": "Gd", "r²SCAN+rVV10": 254.7, "r²SCAN": 297.3, "PBEsol": 173.3, "LDA": 160.3, "HSE06": 266.9}, {"member": "In", "r²SCAN+rVV10": 308.0, "r²SCAN": 354.8, "PBEsol": 240.3, "LDA": 228.1, "HSE06": 327.6}, {"member": "Ga", "r²SCAN+rVV10": 301.7, "r²SCAN": 347.9, "PBEsol": 223.9, "LDA": 210.0, "HSE06": 311.6}], "agreement": {"margin": 2.0, "all methods": {"on_each_member's_sign": {"agree": 5, "disagree": 0}, "on_each_pair's_order": {"agree": 10, "disagree": 0}}, "r²SCAN against r²SCAN+rVV10": {"on_each_member's_sign": {"agree": 5, "disagree": 0}, "on_each_pair's_order": {"agree": 10, "disagree": 0}, "mean_difference": 45.0, "mean_absolute_difference_as_percent_of_the_mean_size": 18.2, "mean_absolute_difference_in_changes_between_members_as_percent_of_their_mean_size": 3.2}, "PBEsol against r²SCAN+rVV10": {"on_each_member's_sign": {"agree": 5, "disagree": 0}, "on_each_pair's_order": {"agree": 10, "disagree": 0}, "mean_difference": -76.7, "mean_absolute_difference_as_percent_of_the_mean_size": 31.0, "mean_absolute_difference_in_changes_between_members_as_percent_of_their_mean_size": 8.4}, "LDA against r²SCAN+rVV10": {"on_each_member's_sign": {"agree": 5, "disagree": 0}, "on_each_pair's_order": {"agree": 10, "disagree": 0}, "mean_difference": -91.2, "mean_absolute_difference_as_percent_of_the_mean_size": 36.8, "mean_absolute_difference_in_changes_between_members_as_percent_of_their_mean_size": 8.9}, "HSE06 against r²SCAN+rVV10": {"on_each_member's_sign": {"agree": 5, "disagree": 0}, "on_each_pair's_order": {"agree": 10, "disagree": 0}, "mean_difference": 13.3, "mean_absolute_difference_as_percent_of_the_mean_size": 5.4, "mean_absolute_difference_in_changes_between_members_as_percent_of_their_mean_size": 8.2}}}, {"quantity": "the wurtzite phase's gap, in eV", "methods_and_checks": ["DFT, from structures that the learned potential PET-MAD proposed. Each semilocal functional has its own relaxations, and any other method is a single point on those of r²SCAN+rVV10. The gap counts a defect's level. The nearest checks against measurements follow. The HSE06 gap, against AlScN, AlBN, AlYN and ZnMgO films: 12% off on 13 values (mark 10%); the changes are 39% off; 7 of 8 go the right way. This missed our marks."], "members": [{"member": "Y", "r²SCAN+rVV10": 3.46, "r²SCAN": 3.49, "PBEsol": 2.98, "LDA": 3.01, "HSE06": 4.25}, {"member": "La", "r²SCAN+rVV10": 2.52, "r²SCAN": 2.55, "PBEsol": 2.1, "LDA": 2.15, "HSE06": 3.31}, {"member": "Lu", "r²SCAN+rVV10": 3.75, "r²SCAN": 3.78, "PBEsol": 3.24, "LDA": 3.31, "HSE06": 4.55}, {"member": "Gd", "r²SCAN+rVV10": 3.31, "r²SCAN": 3.35, "PBEsol": 2.85, "LDA": 2.89, "HSE06": 4.08}, {"member": "In", "r²SCAN+rVV10": 3.21, "r²SCAN": 3.22, "PBEsol": 2.7, "LDA": 2.88, "HSE06": 3.97}, {"member": "Ga", "r²SCAN+rVV10": 4.14, "r²SCAN": 4.15, "PBEsol": 3.52, "LDA": 3.73, "HSE06": 4.92}], "agreement": {"margin": 0.03, "all methods": {"on_each_member's_sign": {"agree": 6, "disagree": 0}, "on_each_pair's_order": {"agree": 14, "disagree": 0, "too_close_to_tell": 1}}, "r²SCAN against r²SCAN+rVV10": {"on_each_member's_sign": {"agree": 6, "disagree": 0}, "on_each_pair's_order": {"agree": 15, "disagree": 0}, "mean_difference": 0.025, "mean_absolute_difference_as_percent_of_the_mean_size": 0.7, "mean_absolute_difference_in_changes_between_members_as_percent_of_their_mean_size": 2.1}, "PBEsol against r²SCAN+rVV10": {"on_each_member's_sign": {"agree": 6, "disagree": 0}, "on_each_pair's_order": {"agree": 15, "disagree": 0}, "mean_difference": -0.5, "mean_absolute_difference_as_percent_of_the_mean_size": 14.7, "mean_absolute_difference_in_changes_between_members_as_percent_of_their_mean_size": 12.0}, "LDA against r²SCAN+rVV10": {"on_each_member's_sign": {"agree": 6, "disagree": 0}, "on_each_pair's_order": {"agree": 14, "disagree": 0, "too_close_to_tell": 1}, "mean_difference": -0.403, "mean_absolute_difference_as_percent_of_the_mean_size": 11.9, "mean_absolute_difference_in_changes_between_members_as_percent_of_their_mean_size": 8.3}, "HSE06 against r²SCAN+rVV10": {"on_each_member's_sign": {"agree": 6, "disagree": 0}, "on_each_pair's_order": {"agree": 15, "disagree": 0}, "mean_difference": 0.782, "mean_absolute_difference_as_percent_of_the_mean_size": 23.0, "mean_absolute_difference_in_changes_between_members_as_percent_of_their_mean_size": 2.7}}}, {"quantity": "the barrier to uniform reversal by the layered hexagonal structure, in meV per formula unit", "methods_and_checks": ["DFT, from structures that the learned potential PET-MAD proposed. Each semilocal functional has its own relaxations, and any other method is a single point on those of r²SCAN+rVV10. A barrier is its top over the starting state, so it leaves out the larger climb from any lower structure on the way. Barriers have no measured values. The nearest checks against measurements follow, for r²SCAN+rVV10. The steepest slope of a uniform reversal's energy against its polarisation, in stress-free cells, against alloy films' coercive fields: 4.0 times as large on 9 values (mark 50%). This missed our marks. In clamped AlScN it's 6 times. Films switch by nuclei and moving walls. That slope's relative changes, against those of coercive fields: the changes are 39% off; 12 of 14 go the right way. This met our marks."], "members": [{"member": "Y", "r²SCAN+rVV10": 149.7, "r²SCAN": 158.6, "PBEsol": 109.5, "LDA": 106.4, "HSE06": 143.9}, {"member": "La", "r²SCAN+rVV10": 216.7, "r²SCAN": 222.7, "PBEsol": 173.8, "LDA": 174.0, "HSE06": 211.2}, {"member": "Lu", "r²SCAN+rVV10": 126.2, "r²SCAN": 136.5, "PBEsol": 90.1, "LDA": 84.4, "HSE06": 126.6}, {"member": "Gd", "r²SCAN+rVV10": 175.1, "r²SCAN": 183.8, "PBEsol": 134.0, "LDA": 131.8, "HSE06": 171.0}, {"member": "In", "r²SCAN+rVV10": 217.0, "r²SCAN": 227.4, "PBEsol": 183.1, "LDA": 181.2, "HSE06": 218.4}, {"member": "Ga", "r²SCAN+rVV10": 204.0, "r²SCAN": 214.8, "PBEsol": 168.5, "LDA": 165.5, "HSE06": 203.2}], "agreement": {"margin": 2.0, "all methods": {"on_each_member's_sign": {"agree": 6, "disagree": 0}, "on_each_pair's_order": {"agree": 14, "disagree": 0, "too_close_to_tell": 1}}, "r²SCAN against r²SCAN+rVV10": {"on_each_member's_sign": {"agree": 6, "disagree": 0}, "on_each_pair's_order": {"agree": 14, "disagree": 0, "too_close_to_tell": 1}, "mean_difference": 9.18, "mean_absolute_difference_as_percent_of_the_mean_size": 5.1, "mean_absolute_difference_in_changes_between_members_as_percent_of_their_mean_size": 4.5}, "PBEsol against r²SCAN+rVV10": {"on_each_member's_sign": {"agree": 6, "disagree": 0}, "on_each_pair's_order": {"agree": 14, "disagree": 0, "too_close_to_tell": 1}, "mean_difference": -38.3, "mean_absolute_difference_as_percent_of_the_mean_size": 21.1, "mean_absolute_difference_in_changes_between_members_as_percent_of_their_mean_size": 9.6}, "LDA against r²SCAN+rVV10": {"on_each_member's_sign": {"agree": 6, "disagree": 0}, "on_each_pair's_order": {"agree": 14, "disagree": 0, "too_close_to_tell": 1}, "mean_difference": -40.9, "mean_absolute_difference_as_percent_of_the_mean_size": 22.5, "mean_absolute_difference_in_changes_between_members_as_percent_of_their_mean_size": 7.7}, "HSE06 against r²SCAN+rVV10": {"on_each_member's_sign": {"agree": 6, "disagree": 0}, "on_each_pair's_order": {"agree": 14, "disagree": 0, "too_close_to_tell": 1}, "mean_difference": -2.4, "mean_absolute_difference_as_percent_of_the_mean_size": 1.7, "mean_absolute_difference_in_changes_between_members_as_percent_of_their_mean_size": 8.3}}}, {"quantity": "the barrier on the lowest free path found, in meV per formula unit", "methods_and_checks": ["DFT, from structures that the learned potential PET-MAD proposed. Each semilocal functional has its own relaxations, and any other method is a single point on those of r²SCAN+rVV10. A barrier is its top over the starting state, so it leaves out the larger climb from any lower structure on the way. On a free path the rows of atoms needn't reverse in step, so its barrier depends on the cell's size. The main method is r²SCAN+rVV10. The other methods have only the saddle that is highest in the main one. Barriers have no measured values. The nearest checks against measurements follow, for r²SCAN+rVV10. The steepest slope of a uniform reversal's energy against its polarisation, in stress-free cells, against alloy films' coercive fields: 4.0 times as large on 9 values (mark 50%). This missed our marks. In clamped AlScN it's 6 times. Films switch by nuclei and moving walls. That slope's relative changes, against those of coercive fields: the changes are 39% off; 12 of 14 go the right way. This met our marks."], "members": [{"member": "Y", "r²SCAN+rVV10": 46.3, "r²SCAN": 42.3, "PBEsol": 46.0, "LDA": 49.1, "HSE06": 40.6}, {"member": "La", "note": "Its own record lists a doubt. In PET-MAD the free path passes through a structure 18 meV per formula unit below both polar states. The barrier that is given counts from the start, and the climb out of that structure is larger.", "r²SCAN+rVV10": 16.3, "r²SCAN": 14.5, "PBEsol": 17.5, "LDA": 17.9, "HSE06": 14.2}, {"member": "Lu", "r²SCAN+rVV10": 59.8, "r²SCAN": 56.6, "PBEsol": 57.5, "LDA": 60.3, "HSE06": 53.2}, {"member": "Gd", "r²SCAN+rVV10": 43.6, "r²SCAN": 41.0, "PBEsol": 42.2, "LDA": 44.6, "HSE06": 38.3}, {"member": "In", "r²SCAN+rVV10": 83.7, "r²SCAN": 80.6, "PBEsol": 80.0, "LDA": 83.6, "HSE06": 79.6}, {"member": "Ga", "r²SCAN+rVV10": 79.7, "r²SCAN": 76.8, "PBEsol": 76.4, "LDA": 79.7, "HSE06": 76.1}], "agreement": {"margin": 2.0, "all methods": {"on_each_member's_sign": {"agree": 6, "disagree": 0}, "on_each_pair's_order": {"agree": 14, "disagree": 0, "too_close_to_tell": 1}}, "r²SCAN against r²SCAN+rVV10": {"on_each_member's_sign": {"agree": 6, "disagree": 0}, "on_each_pair's_order": {"agree": 14, "disagree": 0, "too_close_to_tell": 1}, "mean_difference": -2.93, "mean_absolute_difference_as_percent_of_the_mean_size": 5.3, "mean_absolute_difference_in_changes_between_members_as_percent_of_their_mean_size": 2.8}, "PBEsol against r²SCAN+rVV10": {"on_each_member's_sign": {"agree": 6, "disagree": 0}, "on_each_pair's_order": {"agree": 15, "disagree": 0}, "mean_difference": -1.63, "mean_absolute_difference_as_percent_of_the_mean_size": 3.7, "mean_absolute_difference_in_changes_between_members_as_percent_of_their_mean_size": 7.5}, "LDA against r²SCAN+rVV10": {"on_each_member's_sign": {"agree": 6, "disagree": 0}, "on_each_pair's_order": {"agree": 15, "disagree": 0}, "mean_difference": 0.967, "mean_absolute_difference_as_percent_of_the_mean_size": 1.8, "mean_absolute_difference_in_changes_between_members_as_percent_of_their_mean_size": 4.3}, "HSE06 against r²SCAN+rVV10": {"on_each_member's_sign": {"agree": 6, "disagree": 0}, "on_each_pair's_order": {"agree": 15, "disagree": 0}, "mean_difference": -4.57, "mean_absolute_difference_as_percent_of_the_mean_size": 8.3, "mean_absolute_difference_in_changes_between_members_as_percent_of_their_mean_size": 6.5}}}, {"quantity": "the polarisation that reverses by the layered hexagonal structure, in μC/cm²", "methods_and_checks": ["DFT, from structures that the learned potential PET-MAD proposed. Each semilocal functional has its own relaxations, and any other method is a single point on those of r²SCAN+rVV10. The nearest checks against measurements follow, for r²SCAN+rVV10. The polarisation, against the remanent one of AlScN, AlBN, AlYN, AlGdN, GaScN and ZnMgO films: 7% off on 15 values (mark 10%); the changes are 37% off; 6 of 6 go the right way. This met our marks."], "members": [{"member": "Y", "r²SCAN+rVV10": 107.6, "r²SCAN": 107.9, "PBEsol": 106.1, "LDA": 107.1}, {"member": "La", "r²SCAN+rVV10": 108.7, "r²SCAN": 108.5, "PBEsol": 107.2, "LDA": 108.7}, {"member": "Lu", "r²SCAN+rVV10": 109.6, "r²SCAN": 109.9, "PBEsol": 108.2, "LDA": 109.1}, {"member": "Gd", "r²SCAN+rVV10": 108.9, "r²SCAN": 109.0, "PBEsol": 107.5, "LDA": 108.7}, {"member": "In", "r²SCAN+rVV10": 120.8, "r²SCAN": 120.6, "PBEsol": 120.4, "LDA": 122.3}, {"member": "Ga", "r²SCAN+rVV10": 124.9, "r²SCAN": 124.8, "PBEsol": 124.2, "LDA": 126.1}], "agreement": {"margin": 0.3, "all methods": {"on_each_member's_sign": {"agree": 6, "disagree": 0}, "on_each_pair's_order": {"agree": 14, "disagree": 0, "too_close_to_tell": 1}}, "r²SCAN against r²SCAN+rVV10": {"on_each_member's_sign": {"agree": 6, "disagree": 0}, "on_each_pair's_order": {"agree": 14, "disagree": 0, "too_close_to_tell": 1}, "mean_difference": 0.0333, "mean_absolute_difference_as_percent_of_the_mean_size": 0.2, "mean_absolute_difference_in_changes_between_members_as_percent_of_their_mean_size": 3.4}, "PBEsol against r²SCAN+rVV10": {"on_each_member's_sign": {"agree": 6, "disagree": 0}, "on_each_pair's_order": {"agree": 14, "disagree": 0, "too_close_to_tell": 1}, "mean_difference": -1.15, "mean_absolute_difference_as_percent_of_the_mean_size": 1.0, "mean_absolute_difference_in_changes_between_members_as_percent_of_their_mean_size": 6.4}, "LDA against r²SCAN+rVV10": {"on_each_member's_sign": {"agree": 6, "disagree": 0}, "on_each_pair's_order": {"agree": 14, "disagree": 0, "too_close_to_tell": 1}, "mean_difference": 0.25, "mean_absolute_difference_as_percent_of_the_mean_size": 0.6, "mean_absolute_difference_in_changes_between_members_as_percent_of_their_mean_size": 12.4}}}]}